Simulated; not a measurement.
{"formula": "Ca2PtIrO6", "space_group": "C2/m", "property": "orbital make-up of the electronic states", "method": {"name": "r²SCAN, with Löwdin's projections of the states", "program": "our DFT code", "known_error": "In our tests on 61 crystals, our DFT code and VASP agreed within 0.05 eV on a centre and 1 point on a share nine times in ten, but another choice of orbitals often changes a share by 10 to 60% of itself, and typically moves a centre by 0.1 eV, or by 0.3 for an early metal's d and 0.7 for a metal's p."}, "notes": ["Our DFT code projects the states on free atoms' orbitals, made orthogonal by Löwdin's method, and our own script averages over energy, so counts and shares are approximate.", "A shell's centre is the mean energy of the middle 80% of its filled states, over all its element's atoms, and its marks are the means around their 10% and 90% points. Its count includes its share of the bonds, so a formally empty shell has one too.", "What a shell has below the lowest energy that is counted, as in the 2s bands of N, O and F, is left out, so its count can be short.", "Energies are from the valence-band top, and states are counted down to −12 eV. A shell may have gaps between its marks, so its centre is a mean and needn't be a level. Weight in a distant band can pull a mark far out, and the centre too.", "The shares of the highest filled and the lowest empty state are means over any states that are degenerate with them. Those within 0.3 eV can differ, since a flatter band nearby can outweigh that state.", "The rest of the states lies in shells that aren't named, such as most elements' outer s, or in no orbital, as between the atoms. Most metals' empty p shells aren't projected on, so their neighbours' counts and shares take in part of that weight.", "The empty d shell of Ca is projected on for the shares, and not for the counts.", "The d shell of Ca is wide enough to take in part of the neighbours' states, so its weight in the filled states can be too high.", "These states are calculated without spin–orbit coupling, which would split Ir 5d and Pt 5d.", "The remaining notes are on the crystal's structure and ground state.", "The magnetic orders were compared without spin–orbit coupling, which is strong on Ir, and can change which is lowest.", "r²SCAN can choose the wrong magnetic order, or give one to a crystal that really has none."], "caution": "The crystal's structure or ground state is in some doubt; see the notes after the results.", "values": {"filled_shells": {"Pt 5d": {"electrons_per_atom": 7.7, "centre_eV": -4.66, "lower_mark_eV": -7.5, "upper_mark_eV": -1.4}, "Ir 5d": {"electrons_per_atom": 6.7, "centre_eV": -3.74, "lower_mark_eV": -7.2, "upper_mark_eV": -0.7}, "O 2p": {"electrons_per_atom": 5.0, "centre_eV": -4.4, "lower_mark_eV": -7.2, "upper_mark_eV": -1.7}}, "shares_within_0.3_eV_of_the_valence_band_top_percent": {"Ir 5d": 54, "O 2p": 40, "Pt 5d": 2, "Ca 3d": 1, "the rest": 3}, "shares_within_0.3_eV_of_the_conduction_band_bottom_percent": {"Ir 5d": 58, "O 2p": 35, "Pt 5d": 2, "Ca 3d": 2, "the rest": 2}, "shares_of_the_highest_filled_state_percent": {"Ir 5d": 57, "O 2p": 39, "Ca 3d": 1, "the rest": 3}, "shares_of_the_lowest_empty_state_percent": {"Ir 5d": 58, "O 2p": 34, "Pt 5d": 4, "Ca 3d": 2, "the rest": 2}}, "structure": {"cell": {"a": 9.856, "b": 3.161, "c": 7.297, "beta": 90.15}, "sites": [["Ca", "4i", 0.2482, 0, 0.2546], ["Pt", "2a", 0, 0, 0], ["Ir", "2c", 0, 0, 0.5], ["O", "4i", 0.0807, 0, 0.7463], ["O", "4i", 0.3712, 0, 0.9552], ["O", "4i", 0.3744, 0, 0.5511]], "relaxed_in": "r²SCAN", "starting_structure": "a calculated one from the Materials Project"}, "ground_state": {"method": "r²SCAN", "program": "our DFT code", "energy_above_hull_meV_per_atom": 5, "magnetic_order": "antiferromagnetic"}, "notes_on_the_results": {"notes": ["The remaining notes are on the crystal's structure and ground state.", "The ground state's band edges weren't searched for again with spin–orbit coupling, so its gap with that may be too wide.", "Without a U, the gap in r²SCAN of a compound with moments on an open d shell can be several times too narrow."]}, "run_times": {"this_property": ["Our DFT code, r²SCAN single point with density of states, 2 runs (40 atoms, 96 k-points, 396-point k-mesh for the density of states, spin-polarised): 7.5 to 8.3 min each on 16 vCPUs (AMD EPYC).", "Of these, the runs added for the analysis of the shells (methods run: r²SCAN) used 2.0 vCPU-hours.", "Of these, the runs added for the analysis of the band edges (methods run: r²SCAN) used 2.2 vCPU-hours.", "A calculation may also rest on runs that weren't added for it."]}}